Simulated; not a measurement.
{"formula": "CuNbO3", "space_group": "P2_1/c", "property": "Bader charges", "method": {"name": "r²SCAN, with Bader's analysis of the density", "program": "our DFT code", "known_error": "In our tests on over 100 crystals, our DFT code's and VASP's mean charges of an element differed by 0.01 e in the median, and by about 0.3 e at most, in perchlorates, where our DFT code's match a calculation with all the electrons."}, "notes": ["A Bader charge is not an oxidation state: in a salt it's usually smaller, and in an alloy it also counts how the atoms share the space.", "Our own script averages the atoms' charges, and gives any maximum of the density on a bond between two like atoms of a non-metal or metalloid to those atoms.", "The remaining notes are on the crystal's structure and ground state.", "A real form can lie above another if it is made at high pressure or temperature. DFT can also misrank two forms, as r²SCAN puts rutile above anatase, and hcp Co above bcc.", "r²SCAN binds monovalent Cu in oxides too weakly against divalent Cu and the metal, by about 0.1 eV for each Cu atom in our test against measurement. So it makes Cu₂O unstable against CuO and Cu, though the real one is stable.", "r²SCAN puts Cu's and Ag's filled d levels too high, so such a compound's gap is typically 0.8 to 1.5 eV too narrow, and can close."], "caution": "The crystal's structure or ground state is in some doubt; see the notes after the results.", "structure": {"cell": {"a": 5.65, "b": 5.115, "c": 7.685, "beta": 95.34}, "sites": [["Cu", "4e", 0.2401, 0.2302, 0.0026], ["Nb", "4e", 0.2584, 0.7321, 0.2815], ["O", "4e", 0.0527, 0.0646, 0.8079], ["O", "4e", 0.2469, 0.6215, 0.0056], ["O", "4e", 0.437, 0.0549, 0.1917]], "relaxed_in": "r²SCAN", "starting_structure": "a calculated one from the Open Quantum Materials Database"}, "values": {"mean_charges_e": {"Cu": 0.84, "Nb": 2.8, "O": -1.21}, "mean_basin_volumes_Å3": {"Cu": 11.3, "Nb": 9.2, "O": 11.6}}, "ground_state": {"method": "r²SCAN", "program": "our DFT code", "energy_above_hull_meV_per_atom": 73, "magnetic_order": "none"}, "notes_on_the_results": {"notes": ["The remaining notes are on the crystal's structure and ground state.", "Another structure of this formula, a measured one (COD 1530352) in space group C2/m, lies 41 meV per atom below the crystal."]}, "run_times": {"this_property": ["Our DFT code, r²SCAN single point with Bader charges (20 atoms, 168 k-points): 13 s on 16 vCPUs (AMD EPYC)."]}}